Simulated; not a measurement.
{"formula": "Be2PtBr8", "space_group": "C2/m", "property": "band gap", "method": {"name": "HSE06, without phonons or spin–orbit coupling, but for the values that name the coupling", "program": "dft", "known_error": "In our tests on nine compounds of Pd, Pt or Ir without moments, none an oxide, fluoride or chloride, HSE06 missed the measured gap by 0.3 eV on average, either way."}, "notes": ["HSE06's band edges were sought on its k-mesh, at points where the ground state's bands lie at or near their edges, and where its own levels pointed to a narrower gap. So a place that symmetry doesn't fix is usually taken from those bands, and is only rough.", "The change that spin–orbit coupling makes to the gap is from HSE06 made self-consistent with it.", "Coordinates of k are in the reciprocal axes of the conventional cell."], "values": {"band_gap_eV": 2.26, "gap_type": "indirect", "valence_top_at": "near k = (0.33, 0, 0.13)", "conduction_bottom_at": "zone-boundary point k = (1, 0, 0.5)", "least_direct_gap_eV": 2.33, "least_direct_gap_at": "zone-boundary point k = (1, 0, 0)", "band_gap_with_spin_orbit_eV": 2.17, "least_direct_gap_with_spin_orbit_eV": 2.31}, "structure": {"cell": {"a": 12.859, "b": 7.597, "c": 6.003, "beta": 89.34}, "sites": [["Be", "4i", 0.1678, 0, 0.4056], ["Pt", "2a", 0, 0, 0], ["Br", "4i", 0.1654, 0, 0.7748], ["Br", "4i", 0.328, 0, 0.3462], ["Br", "8j", 0.0815, 0.222, 0.2481]], "relaxed_in": "r²SCAN+rVV10", "starting_structure": "a calculated one from the Alexandria database"}, "ground_state": {"method": "r²SCAN+rVV10", "program": "dft", "energy_above_hull_meV_per_atom": 24, "band_gap_eV": 1.59, "band_gap_with_spin_orbit_eV": 1.56, "magnetic_order": "none"}, "run_times": {"this_property": ["HSE06 single point with band energies, 2 runs (11 atoms): 9 s (18 k-points, bands at 4 k-points) and 20 s (36 k-points, bands at 8 k-points) on 16 vCPUs (Intel Xeon).", "HSE06+SOC single point with band energies (11 atoms, 18 k-points, bands at 4 k-points): 76 s on 16 vCPUs (Intel Xeon).", "Together these used 28 vCPU-minutes."]}}